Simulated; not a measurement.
{"formula": "Ag2Zr3OF12", "space_group": "R-3m", "property": "dielectric response", "method": {"name": "r²SCAN perturbation theory, at 0 K", "program": "dft"}, "notes": ["The indices and the reflectance, at normal incidence, hold well below the gap and above the vibrations, and the polarisability is by Clausius and Mossotti's relation. A single permittivity is a mean over directions, and the single index and the reflectance follow from the mean electronic permittivity. The principal indices are listed lowest first, and the birefringence is their spread.", "Tensors have x along a and y in the plane of a and b, and a Born tensor is that of the atom at its site's listed position, with a row for each direction of the field. An element's sites are numbered in the structure's order.", "The listed frequencies are harmonic, at Γ and transverse, with each degenerate set given once. Stability away from Γ wasn't calculated.", "The remaining notes are on the crystal's structure and ground state.", "r²SCAN puts Cu's and Ag's filled d levels too high, so such a compound's gap is typically 1 to 2 eV too narrow, and can close."], "caution": "Some of these results are doubtful; see the notes after them.", "structure": {"cell": {"a": 7.655, "c": 26.946}, "sites": [["Ag", "3a", 0, 0, 0], ["Ag", "3b", 0, 0, 0.5], ["Ag", "6c", 0, 0, 0.1328], ["Zr", "18h", 0.1515, 0.8485, 0.2665], ["O", "6c", 0, 0, 0.2831], ["F", "18f", 0.3466, 0, 0], ["F", "18h", 0.1119, 0.8881, 0.5868], ["F", "18h", 0.1425, 0.8575, 0.1931], ["F", "18h", 0.1605, 0.8395, 0.9179]], "relaxed_in": "r²SCAN", "starting_structure": "a guess, made by putting other elements into another crystal's structure, and relaxing or resizing it with learned potentials"}, "values": {"static_permittivity": null, "electronic_permittivity": 2.91, "ionic_permittivity": null, "refractive_index": 1.71, "principal_refractive_indices": [1.706, 1.706, 1.709], "birefringence": 0.002, "reflectance_below_the_gap": 0.068, "electronic_polarisability_Å3_per_formula_unit": 21.2, "static_permittivity_tensor": null, "electronic_permittivity_tensor": [[2.91, 0, 0], [0, 2.91, 0], [0, 0, 2.92]], "born_charges_e": [{"site": "Ag1", "mean": 1.5, "tensor": [[1.73, 0, 0], [0, 1.73, 0], [0, 0, 1.05]]}, {"site": "Ag2", "mean": 1.49, "tensor": [[1.48, 0, 0], [0, 1.48, 0], [0, 0, 1.53]]}, {"site": "Ag3", "mean": 1.45, "tensor": [[1.41, 0, 0], [0, 1.41, 0], [0, 0, 1.51]]}, {"site": "Zr", "mean": 4.93, "tensor": [[5.27, -0.61, -0.18], [-0.61, 4.57, 0.1], [0.03, -0.02, 4.95]]}, {"site": "O", "mean": -2.23, "tensor": [[-2.84, 0, 0], [0, -2.84, 0], [0, 0, -1.01]]}, {"site": "F1", "mean": -1.27, "tensor": [[-1.11, 0, 0], [0, -0.8, -0.34], [0, -0.19, -1.91]]}, {"site": "F2", "mean": -1.41, "tensor": [[-1.2, -0.87, -0.02], [-0.87, -2.21, 0.01], [-0.05, 0.03, -0.82]]}, {"site": "F3", "mean": -1.23, "tensor": [[-0.93, 0.19, -0.02], [0.19, -0.71, 0.01], [-0.05, 0.03, -2.04]]}, {"site": "F4", "mean": -1.26, "tensor": [[-1.46, -0.08, -0.23], [-0.08, -1.55, 0.13], [-0.18, 0.1, -0.76]]}], "infrared_active_frequencies_cm-1": [5, 53, 64, 68, 74, 97, 115, 138, 141, 160, 180, 205, 212, 221, 234, 250, 288, 295, 313, 319, 328, 337, 393, 403, 407, 424, 461, 470, 519, 537, 664], "permittivity_that_each_adds": null, "other_optical_frequencies_cm-1": [60, 74, 77, 92, 109, 130, 151, 156, 173, 175, 178, 178, 184, 205, 217, 221, 254, 266, 282, 286, 289, 308, 319, 319, 335, 343, 346, 358, 388, 402, 411, 418, 436, 454, 456, 495, 518, 586, 670], "highest_polar_longitudinal_frequency_cm-1": 690}, "ground_state": {"method": "r²SCAN", "program": "dft", "energy_above_hull_meV_per_atom": 0, "magnetic_order": "none"}, "notes_on_the_results": {"notes": ["The static permittivity is too unsure to count as a result. A polar vibration, at 5 cm⁻¹, is too near zero to tell whether the crystal would distort, since for such a vibration a real frequency under 20 cm⁻¹ can't be told from an imaginary one. As calculated, the static permittivity would be 12.7 in the plane of a and b and 72.9 along c, with a mean of 32.7. The polar vibrations' mean frequency, weighted by what each adds and taken over inverse squares, is only roughly 5 cm⁻¹.", "The lowest optical vibration's kinetic energy is 92% Ag, and the highest one's 76% O and 21% F.", "The structure's symmetry forbids piezoelectricity."], "on_the_method": {"known_error": "In our tests against measurements, in r²SCAN, electronic permittivities under 5, in transition metals' compounds, were typically 10% off (4 crystals)."}}, "run_times": {"this_property": ["r²SCAN DFPT Γ-point phonons, permittivity and Born charges with their ground state (36 atoms, 25 k-points, further k-points of its own for the field's response): 2.4 min on 16 vCPUs (Intel Xeon)."]}}